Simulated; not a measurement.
{"formula": "HfCo4Sn6", "space_group": "I-42m", "property": "plasma frequency and Fermi velocity", "method": {"name": "r²SCAN", "program": "The DFT code and BoltzTraP2 26.3.1", "known_error": "In our tests on 28 metals, its plasma frequencies missed the measured ones by 13% in the median and were mostly too high, most of all in the magnets Fe and FeSn, at 1.7 and 2.6 times the measured."}, "notes": ["BoltzTraP2 interpolated the bands from 4531 irreducible k-points. The sums over the Fermi surface are at 300 K, without spin–orbit coupling. The plasma frequency is Drude's, unscreened. All electrons are taken to have one mean free path λ, which isn't calculated. Correlations that make electrons heavier are left out.", "These are the figures of the magnetic order that is given, and can change much with that order.", "The remaining notes are on the crystal's structure and ground state.", "r²SCAN puts the magnetic metals Cr, Fe and Co too low in energy beside many of their compounds, so one that has been made can seem unstable, most of all where that element is among its competing phases. r²SCAN puts grey tin, the reference for Sn, about 0.1 eV per atom too far below white tin, the metal (against the real difference in Mehl et al., arXiv:2010.07168). So a metal's formation energy can be about 0.1 eV too high for each Sn atom, as our fit to measured intermetallics also finds, with a wide scatter. That changes its energy above the hull only where elemental Sn is a competing phase."], "caution": "The crystal's structure or ground state is in some doubt; see the notes after the results.", "structure": {"cell": {"a": 6.57, "c": 9.32}, "sites": [["Hf", "2a", 0, 0, 0], ["Co", "8i", 0.1847, 0.1847, 0.4316], ["Sn", "4c", 0, 0.5, 0], ["Sn", "8i", 0.1623, 0.1623, 0.7124]], "relaxed_in": "r²SCAN", "starting_structure": "a calculated one from the Alexandria database"}, "values": {"plasma_frequency_eV": 2.78, "rms_fermi_velocity_1e5_m_per_s": 3.48, "resistivity_times_mean_free_path_1e-16_ohm_m2": 23.0, "lowest_plasma_frequency_eV": 2.69, "highest_plasma_frequency_eV": 2.96, "resistivity_times_mean_free_path_along_best_axis_1e-16_ohm_m2": 20.1, "resistivity_times_mean_free_path_along_worst_axis_1e-16_ohm_m2": 24.9, "spin_polarisation_of_current_percent": 4}, "ground_state": {"method": "r²SCAN", "program": "dft", "energy_above_hull_meV_per_atom": 165, "magnetic_order": "ferromagnetic", "kind_of_order_is_decided_in_this_method": false}, "notes_on_the_results": {"notes": ["The plasma frequency is 2.69 eV in the ab plane and 2.96 along c, with a root mean square of 2.78.", "The resistivity times λ is 24.9 × 10⁻¹⁶ Ω m² in the ab plane and 20.1 along c, with a harmonic mean of 23.0.", "The mean plasma frequency is 2.01 eV for the majority spin and 1.93 eV for the minority spin, which add in squares. In these sums the two spins have 0.20 and 0.25 states per eV and atom, with root-mean-square velocities of 3.78 and 3.23 × 10⁵ m/s. With one relaxation time, the current's spin polarisation is 4%, in favour of the majority spin.", "The remaining notes are on the crystal's structure and ground state.", "The magnetic order is undecided, since the lowest states are too close to rank with confidence. DFT often gives a metal weak moments that the real one lacks, so this one's may not be real."]}, "run_times": {"this_property": ["r²SCAN single point with band energies, 19 runs (11 atoms, 432 k-points, spin-polarised): from 24 s (bands at 40 k-points) to 1.8 min (bands at 647 k-points) on 16 vCPUs, summing to 25 min.", "BoltzTraP2, band interpolation and Boltzmann transport, 5 runs (11 atoms): from 4 s (10 bands, 40 irreducible k-points) to 21 s (11 bands, 1,639 irreducible k-points) on 4 vCPUs (AMD EPYC), summing to 38 s.", "BoltzTraP2, band interpolation and Boltzmann transport (11 atoms, 11 bands, 4,531 irreducible k-points): 1.7 min on 32 vCPUs (Intel Xeon).", "Together these used 7.5 vCPU-hours."]}}